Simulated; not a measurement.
{"formula": "Nb3Te", "space_group": "Pm-3n", "property": "phonon-limited electrical resistivity", "method": {"name": "Harmonic phonons and their coupling to the electrons by linear response in PBEsol, with spin–orbit coupling, and then the Boltzmann equation, whose result our own script scales to the converged plasma energy", "program": "dft", "known_error": "In our tests on 16 heavy metals it gave 0.6 to 1.3 times the measured resistivities, and typically 0.85 times."}, "notes": ["The mesh of phonons stands for a supercell 16 Å wide. The electrons' smearing of 0.4 eV, with which the phonons were calculated, can hide a weak charge-density wave. For the sums over the Fermi surface, the phonons and their coupling were interpolated onto a much denser mesh.", "The wire is a square one along an edge of the cubic cell, whose walls scatter every electron diffusely. Wires in other directions may differ: in our two tests on cubic metals, they gave up to 7% more in NiAl, and about twice as much in ReO₃.", "In our tests on 19 superconductors, which were without spin–orbit coupling, λ in PBEsol missed the value inferred from experiment by a factor of 1.4 on average.", "It's in PBEsol since the DFT code's linear response in r²SCAN doesn't take spin–orbit coupling.", "The remaining notes are on the crystal's structure and ground state.", "The measured crystal that matches it was made under high pressure, and may be only metastable at normal pressure."], "caution": "Some of these results are doubtful; see the notes after them.", "structure": {"cell": {"a": 5.269}, "sites": [["Nb", "6c", 0.25, 0, 0.5], ["Te", "2a", 0, 0, 0]], "relaxed_in": "r²SCAN", "starting_structure": "a measured one from the Crystallography Open Database"}, "values": {"resistivity_300K_microohm_cm": 32, "resistivity_rise_300K_percent_per_K": 0.37, "resistivity_77K_microohm_cm": 4.5, "resistivity_of_8nm_wire_along_best_of_three_axes_300K_microohm_cm": 49, "current_weighted_mean_free_path_300K_nm": 4.1, "drude_lifetime_300K_fs": 7.4, "electronic_thermal_conductivity_by_wiedemann_franz_300K_W_per_m_K": 23, "plasma_energy_eV": 4.6, "root_mean_square_fermi_speed_1e6_m_per_s": 0.51, "states_of_both_spins_at_fermi_level_per_eV_per_atom": 0.54, "electron_phonon_coupling_lambda": 0.58, "transport_electron_phonon_coupling": 0.58, "phonon_energy_below_which_half_of_the_transport_coupling_lies_meV": 19, "phonon_energy_below_which_half_of_the_resistivity_at_77K_lies_meV": 18}, "ground_state": {"method": "r²SCAN", "program": "dft", "energy_above_hull_meV_per_atom": 29, "magnetic_order": "none"}, "notes_on_the_results": {"notes": ["The values aren't for the structure given, but for the one to which it relaxes again in PBEsol without spin–orbit coupling, where its volume is 2.5% smaller.", "In μΩ cm, the resistivity is 1207 times the transport coupling, λ_tr, over the square of the plasma energy in eV, times 0.95 for how fully 300 K excites the phonons, and times 0.99 for the rest: the current favours the states that scatter least, and the bands change within kT of the Fermi level. The rise with temperature and the value at 77 K are by Ziman's formula, which at 77 K lay 10 to 80% above the full Boltzmann equation in our tests.", "The mean free path isn't scaled to the converged plasma energy, and its convergence with the mesh for the Fermi surface wasn't checked. With an eighth of the points on the mesh for the Fermi surface, the resistivity comes out 3% lower, and the wire's differs by 13%. The full mesh's density of states is within 3% of the converged one. The phonons' own mesh wasn't refined. The phonons were calculated directly at none of the wavevectors that would double the primitive cell, so an instability there could be missed."]}, "run_times": {"this_property": ["PBEsol single point, 2 runs (8 atoms): 5 s (54 k-points) and 9 s (686 k-points) on 4 vCPUs (AMD EPYC).", "PBEsol relaxation (8 atoms, 256 k-points, 5 steps): 9 s on 4 vCPUs (AMD EPYC).", "PBEsol+SOC DFPT electron–phonon coupling with its ground state, Boltzmann resistivity and Eliashberg equations (8 atoms, 6×6×6 k-mesh, 3×3×3 q-mesh, 16×16×16 fine k- and q-mesh): 13 h on 60 vCPUs (Intel Xeon).", "Together these used 799 vCPU-hours."]}}